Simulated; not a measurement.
{"formula": "K3AlBr6", "space_group": "Cmc2_1", "property": "orbital make-up of the electronic states", "method": {"name": "r²SCAN+rVV10, with Löwdin's projections of the states", "program": "our DFT code", "known_error": "In our tests on 61 crystals, our DFT code and VASP agreed within 0.05 eV on a centre and 1 point on a share nine times in ten, but another choice of orbitals often changes a share by 10 to 60% of itself, and typically moves a centre by 0.1 eV, or by 0.3 for an early metal's d and 0.7 for a metal's p."}, "notes": ["Our DFT code projects the states on free atoms' orbitals, made orthogonal by Löwdin's method, and our own script averages over energy, so counts and shares are approximate.", "A shell's centre is the mean energy of the middle 80% of its filled states, over all its element's atoms, and its marks are the means around their 10% and 90% points. Its count includes its share of the bonds, so a formally empty shell has one too.", "Energies are from the valence-band top, and states are counted down to −17 eV. A shell may have gaps between its marks, so its centre is a mean and needn't be a level. Weight in a distant band can pull a mark far out, and the centre too.", "The shares of the highest filled and the lowest empty state are means over any states that are degenerate with them. Those within 0.3 eV can differ, since a flatter band nearby can outweigh that state.", "These states are calculated without spin–orbit coupling, which would split Br 4p.", "The remaining notes are on the crystal's structure and ground state.", "The gap of a halide in r²SCAN+rVV10 is typically 25 to 35% too narrow, by our tests."], "caution": "Some of these results are doubtful; see the notes after them.", "structure": {"cell": {"a": 12.873, "b": 15.21, "c": 7.31}, "sites": [["K", "4a", 0, 0.0595, 0], ["K", "8b", 0.1932, 0.4043, 0.1526], ["Al", "4a", 0, 0.3032, 0.723], ["Br", "4a", 0, 0.2986, 0.4084], ["Br", "4a", 0, 0.4479, 0.8308], ["Br", "8b", 0.1429, 0.2344, 0.8508], ["Br", "8b", 0.1739, 0.0612, 0.3035]], "relaxed_in": "r²SCAN+rVV10", "starting_structure": "a calculated one from the Alexandria database"}, "values": {"filled_shells": {"K 3p": {"electrons_per_atom": 6.0, "centre_eV": -12.33, "lower_mark_eV": -12.8, "upper_mark_eV": -11.8}, "Al 3p": {"electrons_per_atom": 1.5, "centre_eV": null, "lower_mark_eV": null, "upper_mark_eV": -3.3}, "Br 4p": {"electrons_per_atom": 5.6, "centre_eV": -1.85, "lower_mark_eV": -4.0, "upper_mark_eV": -0.3}}, "shares_within_0.3_eV_of_the_valence_band_top_percent": {"Br 4p": 98, "the rest": 2}, "shares_within_0.3_eV_of_the_conduction_band_bottom_percent": {"Br 4p": 14, "Al 3p": 1, "the rest": 85}, "shares_of_the_highest_filled_state_percent": {"Br 4p": 99, "the rest": 1}, "shares_of_the_lowest_empty_state_percent": {"Br 4p": 11, "the rest": 89}}, "ground_state": {"method": "r²SCAN+rVV10", "program": "our DFT code", "energy_above_hull_meV_per_atom": 76, "magnetic_order": "none"}, "notes_on_the_results": {"notes": ["Part of Al 3p lies far down, among the s bands, which pull its lower mark down to −14.9 eV, and can pull its centre too, which comes out at −7.45 eV, so neither is given as a value.", "The highest energy at which K 3p holds most of the states is −11.64 eV, and the next band begins 5.90 eV above that.", "The rest of the states lies in shells that aren't named, such as most elements' outer s, or in no orbital, as between the atoms. At the conduction-band bottom it is so large that the named shells are a poor description. Most metals' empty p shells aren't projected on, so their neighbours' counts and shares take in part of that weight.", "The remaining notes are on the crystal's structure and ground state.", "The crystal's relaxation moved far from the starting structure."]}, "run_times": {"this_property": ["Our DFT code, r²SCAN+rVV10 single point with density of states (20 atoms, 36 k-points, 288-point k-mesh for the density of states): 2.1 min on 16 vCPUs (Intel Xeon)."]}}